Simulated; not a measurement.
{"formula": "Bi2Se2S", "space_group": "R3m", "property": "point defect", "of": {"defect": "S on Se's site", "site": ["Se", "3a", 0, 0, 0.5985]}, "method": {"name": "r²SCAN+rVV10 supercell at one k-point, searched from several starting structures in PBEsol, corrected for its size, and set against HSE06's band edges", "program": "VASP 6.6.1, with our DFT code for the band edges and the permittivity, and pydefect 0.10.1 for the correction"}, "notes": ["Charges from +2 to −2 were calculated, in a supercell of 50 atoms whose images lie 10.9 Å apart. There, at one mean-value k-point, away from Γ, VASP relaxed 18 defect structures with PBEsol, and then, with r²SCAN+rVV10, the best at each charge that the defect held. A relaxation stops, often at its first step in the second functional, once it is predicted to gain under 4 meV more in the first or 8 meV in the second, and that gain is counted. One that runs out of steps may have up to 50 meV left. The size correction (after Kumagai and Oba) uses a static permittivity of 13 to 83 by axis. Of two sites it is on the one that is lowest at a charge of 0, by 0.07 eV in PBEsol. Its other charges were started only there, and on another site its levels may differ.", "An electron that might trap itself beside it wasn't sought. Only the nearest neighbours are listed, so longer bonds may be left out.", "The remaining notes are on the crystal's structure and ground state.", "The ground state's two gaps alone don't show whether spin–orbit coupling has inverted the bands.", "Without spin–orbit coupling, the gap in r²SCAN+rVV10 of a compound of Pb, Bi or Po can be far wider than the real one, as it is in PbTe and Bi₂Te₃.", "With spin–orbit coupling a gap in r²SCAN+rVV10 is usually too narrow, unless the bands are inverted, so it needn't be nearer the real one than the gap without."], "structure": {"cell": {"a": 4.104, "c": 28.899}, "sites": [["Bi", "3a", 0, 0, 0], ["Bi", "3a", 0, 0, 0.1981], ["Se", "3a", 0, 0, 0.3876], ["Se", "3a", 0, 0, 0.5985], ["S", "3a", 0, 0, 0.8168]], "relaxed_in": "r²SCAN+rVV10", "starting_structure": "a calculated one from the Open Quantum Materials Database"}, "values": {"host_band_gap_eV": 1.11, "stable_charges": [0], "transition_levels": [], "formation_energy_with_fermi_level_at_valence_band_top_eV": {"+2": 0.55, "0": 0.04}, "formation_energy_with_fermi_level_in_mid_gap_eV": 0.04, "growth_for_these_energies": {"favours_the_defect": "most", "chemical_potentials_from_elements_at_0_K_eV": {"S": -0.03, "Se": 0.0}, "in_equilibrium_with": ["the phases into which the crystal would decompose, in its place", "solid Bi₂S₃ from the Materials Project", "solid Bi₂Se₃ from the Materials Project"]}}, "ground_state": {"method": "r²SCAN+rVV10", "program": "our DFT code", "energy_above_hull_meV_per_atom": 23, "magnetic_order": "none"}, "notes_on_the_results": {"notes": ["Aligned by the mean electrostatic potential, HSE06's valence-band top lies 0.19 eV below r²SCAN+rVV10's, and its conduction-band bottom 0.06 eV above r²SCAN+rVV10's, whose gap is 0.87 eV with the supercell's settings. These values leave out spin–orbit coupling, which narrows the ground state's gap by 0.65 eV. Unless it is said below, a deep level stays put while those edges move, so its depth changes by that edge's shift.", "The defect is neutral at every Fermi level, with no level in the gap. No positive state was found to be stable in the gap (though the crossing (+2/0) lies only 0.26 eV inside the valence band).", "At a charge of 0, it has 6 Bi at 2.99 to 3.02 Å, where Se had 6 Bi at 3.07 Å.", "At a charge of +2 it or the atoms near it can rearrange, but the best such structure that was found misses being stable by 0.52 eV where it comes nearest: it has 6 Bi at 2.95 to 3.08 Å, where Se had 6 Bi at 3.07 Å, and 2 S atoms have moved 1.0 to 1.1 Å off their sites, and two S have formed a bond of 2.08 Å.", "These energies put the crystal 21 meV per atom above its competing phases of other formulas, which is within the functional's error, so it is taken as level with them, which narrows the chemical potentials' range or fixes them.", "The remaining notes are on the crystal's structure and ground state.", "The crystal lies 23 meV per atom above another structure of this formula, one built by analogy with a form of Bi₂Te₂S, in space group R-3m."], "on_the_method": {"known_error": "This sort of defect wasn't checked systematically, but donors' levels deeper than 0.1 eV were 0.4 eV from measured ones on average, and anion vacancies' 0.6 eV; formation energies were 0.5 eV off for Schottky and Frenkel pairs, nearly all in halides, and a like calculation of neutral oxygen vacancies was 0.8 eV off."}}, "run_times": {"this_property": ["Our DFT code, r²SCAN single point, 2 runs (5 atoms): 7 s (100 k-points) and 9 s (338 k-points) on 4 vCPUs (AMD EPYC).", "Our DFT code, r²SCAN single point with band energies, 2 runs (5 atoms, 200 k-points): 10 s (bands at 7 k-points) and 19 s (bands at 104 k-points) on 4 vCPUs (AMD EPYC).", "Our DFT code, HSE06 single point with band energies (5 atoms, 121 k-points, bands at 5 k-points): 90 s on 16 vCPUs (AMD EPYC).", "Our DFT code, r²SCAN single point with band energies (5 atoms, 144 k-points, bands at 4 k-points): 7 s on 4 vCPUs (AMD EPYC).", "Our DFT code, r²SCAN DFPT Γ-point phonons, permittivity and Born charges with their ground state (5 atoms, 200 k-points, 675-point k-mesh for the density and further k-points of its own for the field's response): 69 s on 16 vCPUs (AMD EPYC).", "pydefect, finite-size charge corrections, 15 runs: 2 to 3 s each on 4 vCPUs, summing to 32 s.", "Its runs, timed or not, include those on the perfect crystal, and any on an element, but not those behind its hull of competing phases."]}}